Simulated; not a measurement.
{"formula": "Pd4Pt4Au", "space_group": "I4/mmm", "property": "electric field gradients and quadrupole couplings", "method": {"name": "r²SCAN", "program": "our DFT code", "known_error": "These runs use our DFT code's usual PAW data, as the ground state did."}, "notes": ["The gradients are for atoms at rest. Vzz is the tensor's principal value of largest size. A coupling is the size of eQVzz/h, for the isotope's tabulated quadrupole moment Q (Stone, IAEA, INDC(NDS)-0833, 2021).", "Spin–orbit coupling is left out, which can move the gradients at and beside Pt and Au. In our tests it moved some heavy elements' by next to nothing, and Bi's in Bi₂Se₃ by over half.", "We haven't compared a gradient at Pt with measurement, so the known error doesn't cover it.", "The gradients are those of the magnetic state, whose order, uneven filling of the orbitals or slight distortion can give a site a gradient or an asymmetry that the structure's symmetry forbids. Where it makes a site's atoms differ, the largest is given. An NQR line leaves out the hyperfine field of that order, which would split it."], "caution": "Some of these results are doubtful; see the notes after them.", "structure": {"cell": {"a": 8.351, "c": 3.966}, "sites": [["Pd", "8i", 0.3344, 0, 0], ["Pt", "8h", 0.3309, 0.3309, 0], ["Au", "2a", 0, 0, 0]], "relaxed_in": "r²SCAN", "starting_structure": "a calculated one from the Alexandria database"}, "values": {"sites": {"Pd": {"Vzz_1e21_V_per_m2": -2.17, "asymmetry": 0.79, "isotope": "105Pd", "quadrupole_coupling_size_MHz": 34.7, "highest_NQR_line_MHz": 9.49}, "Pt": {"Vzz_1e21_V_per_m2": 0.2, "asymmetry": 0.72}, "Au": {"Vzz_1e21_V_per_m2": -1.32, "asymmetry": 0.0, "Vzz_axis": "along c", "isotope": "197Au", "quadrupole_coupling_size_MHz": 17.5, "highest_NQR_line_MHz": 8.73}}}, "ground_state": {"method": "r²SCAN", "program": "our DFT code", "energy_above_hull_meV_per_atom": 57, "magnetic_order": "ferromagnetic", "kind_of_order_is_decided_in_this_method": false}, "notes_on_the_results": {"notes": ["By Löwdin's projections in our DFT code, Au's d orbitals hold 9.65 electrons, and dxy + dx²−y² − (dxz + dyz)/2 − dz² is +0.02, with z along the axis of Vzz. These counts move charge from anions to cations, so they compare only between sites with like neighbours, and to about 0.03 electron. A positive imbalance makes Vzz more positive, but uneven p orbitals, which aren't counted, often outweigh it.", "The gradient at Pd and Pt is what is left of large parts that cancel. In our repeats of gradients over 0.3 × 10²¹ V/m² that passed our other checks, our DFT code's and VASP's sizes differed by over a quarter at 3 of 36 sites of Pd.", "The gradient at Au is less sure than the known error says. Those of linear gold(I) were 11 to 38% too small, and those of square-planar gold(III) up to 1.9 mm/s off, most of all where the measured one is near zero.", "At Pd and Pt, a coarser mesh of k-points may change the gradient by up to a quarter, or by 0.04 × 10²¹ V/m² where it is small.", "The remaining notes are on the crystal's structure and ground state.", "The magnetic order is undecided, since the lowest states are too close to rank with confidence. DFT often gives a metal weak moments that the real one lacks, so this one's may not be real.", "The moments vanish in a run with spin–orbit coupling, so the magnetic order that is given may exist only without it."]}, "run_times": {"this_property": ["Our DFT code, r²SCAN single point with electric field gradients (9 atoms, 3,000 k-points, spin-polarised): 42 s on 16 vCPUs (Intel Xeon).", "Our DFT code, r²SCAN single point with electric field gradients on a coarser k-mesh as a check (9 atoms, 1,440 k-points, spin-polarised): 4.2 min on 4 vCPUs (Intel Xeon).", "Our DFT code, r²SCAN single point (9 atoms, 648 k-points, spin-polarised): 1.7 min on 4 vCPUs (AMD EPYC).", "Together these used 35 vCPU-minutes."]}}